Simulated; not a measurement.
{"formula": "Mg2Pb", "space_group": "Fm-3m", "property": "relaxed structure and ground state", "method": {"name": "revPBE", "program": "dft", "in_general": "The crystal is relaxed with density functional theory in a plane-wave PAW code, using revPBE, a GGA functional, with spin. DFT starts from a learned potential's guess (PET-MAD or PET-OMat) where that lies near the starting structure, and from the starting structure too where the guess goes far. A few collinear magnetic orders are tried wherever a moment survives, and the relaxation keeps the starting symmetry unless such an order lowers it. All this is at 0 K, for perfectly ordered crystals, without zero-point energy, spin–orbit coupling, a Hubbard U or long-range dispersion forces."}, "structure": {"cell": {"a": 6.981}, "sites": [["Mg", "8c", 0.25, 0.25, 0.25], ["Pb", "4a", 0, 0, 0]], "relaxed_in": "revPBE", "starting_structure": "a measured one from the Crystallography Open Database", "before_relaxation": {"space_group": "Fm-3m", "cell": {"a": 6.815}, "sites": [["Mg", "8c", 0.25, 0.25, 0.25], ["Pb", "4a", 0, 0, 0]]}}, "values": {"volume_Å3_per_atom": 28.36, "density_g_per_cm3": 4.99, "formation_energy_eV_per_atom": -0.053, "band_gap_eV": 0.0, "magnetic_order": "none"}, "measured": ["Measured at an unlisted temperature: a = 6.815 Å (Fässler and Kronseder, Zeitschrift für Kristallographie - New Crystal Structures 214, 438, 1999; COD 8101623). The relaxed volume is 7.5% larger."], "notes_on_the_results": {"notes": ["Relaxed Mg₂Pb: space group Fm-3m, 3 atoms in the primitive cell, 28.36 Å³ per atom, 4.99 g/cm³", "Neighbours: Mg has 4 Pb at 3.02 Å and 6 Mg at 3.49 Å. Pb has 8 Mg at 3.02 Å [cube].", "Formation energy: −0.053 eV per atom, from hcp Mg (space group P6_3/mmc) and fcc Pb (space group Fm-3m).", "Magnetism: no moments survive from a start with parallel spins.", "Band gap (revPBE): none, as the valence and conduction bands overlap, by at least 0.20 eV. The density of states at the Fermi level, averaged over about 0.1 eV, is 0.10 per eV per atom."]}, "run_times": {"this_calculation": ["revPBE single point, 3 runs (3 atoms): from 1 s (5×5×5 k-mesh, spin-polarised) to 4 s (7×7×7 k-mesh, spin-polarised, light settings) on 4 vCPUs (Intel Xeon), summing to 8 s.", "revPBE relaxation, 2 runs (3 atoms, 4 steps): 8 s (14×14×14 k-mesh) and 10 s (8×8×8 k-mesh) on 4 vCPUs (Intel Xeon).", "revPBE single point with band energies, 3 runs (3 atoms, 8×8×8 k-mesh): from 2 s (bands at 96 k-points) to 6 s (bands at 18 k-points) on 4 vCPUs (Intel Xeon), summing to 12 s.", "Together these used 2.5 vCPU-minutes."]}}